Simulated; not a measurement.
{"formula": "MgMnTeO6", "space_group": "P-31c", "property": "phonon spectrum", "method": {"name": "harmonic phonons by finite displacements in r²SCAN+U", "program": "The DFT code for the forces and phonopy 4.13 for the interpolation, with our own scripts for the force constants and sums", "known_error": "In our tests of r²SCAN on magnetic insulators, mostly with a U, the highest optical frequency at Γ, without any longitudinal shift, was typically 1% from the measured one and at worst 35% (17 crystals), and the entropy, which lacks the spins' part, up to 22% too low (4)."}, "notes": ["The force constants are from frozen waves at 6 distinct wavevectors, on a superlattice that is at least 9 Å across.", "Its magnetic state has less symmetry than its space group, as has any distortion that comes with it, which can split modes, and where it makes two kinds of one named point, the softer is listed.", "The LO–TO splitting is from Born charges and ε∞ found by perturbation theory with PBEsol+U, on the crystal as relaxed in PBEsol+U, with a U of 3.9 eV on Mn, so the longitudinal modes and the highest frequency are less sure than the rest.", "On a superlattice under 10 Å across the displacements may be off by 5% or more, since it has few of the long waves on which they rest.", "The sums over the modes are given whether or not the crystal survives to each temperature, and leave out anharmonicity, thermal expansion and the spins' part.", "An instability between the calculated wavevectors could be missed, as could a weak one to a uniform strain.", "The Debye temperature is that of a Debye spectrum with the same mean frequency, and can lie far from the usual one, which rests on the sound waves.", "The dispersion's lines are in the reciprocal axes of the conventional cell, and run from Γ up to the wave that doubles the primitive cell. A point with * is interpolated, which is least sure for the lowest branches, and can make a real mode imaginary. At ζ = 0 the longitudinal modes have their shift for that direction. On a superlattice under 10 Å across, a low mode with * can be off by half or more, as one was in our test of HfVGe. The moments make some equivalent directions unlike. Each line is only one of those, and its indices don't say which.", "The values leave out spin–orbit coupling.", "The remaining notes are on the crystal's structure and ground state.", "In our tests on oxides, the gap in r²SCAN with a U missed measured ones by 0.5 eV on average, and was about as often too wide as too narrow.", "r²SCAN+U can choose the wrong magnetic order, or give one to a crystal that really has none."], "structure": {"cell": {"a": 4.971, "c": 9.061}, "sites": [["Mg", "2b", 0, 0, 0], ["Mn", "2c", "1/3", "2/3", 0.25], ["Te", "2d", "2/3", "1/3", 0.25], ["O", "12i", 0.0038, 0.3579, 0.1351]], "relaxed_in": "r²SCAN+U (U = 1.7 eV on Mn)", "starting_structure": "a calculated one from the Alexandria database"}, "values": {"has_imaginary_modes": false, "highest_frequency_cm-1": 733, "optical_frequencies_at_gamma_cm-1": [87, 87, 137, 200, 200, 229, 229, 250, 256, 256, 258, 258, 298, 299, 307, 321, 325, 348, 349, 364, 364, 393, 402, 402, 412, 413, 413, 508, 508, 514, 514, 530, 530, 534, 535, 566, 575, 610, 610, 616, 616, 630, 637, 643, 688, 688, 699, 699, 699, 699, 732], "frequencies_at_zone_boundary_cm-1": {"A": [58, 58, 58, 58, 96, 96, 199, 199, 246, 246, 246, 246, 274, 274, 274, 274, 304, 304, 339, 339, 358, 358, 359, 359, 404, 404, 408, 408, 408, 408, 510, 510, 511, 511, 533, 533, 534, 534, 574, 574, 613, 613, 613, 613, 634, 634, 694, 694, 694, 694, 699, 699, 731, 731], "M": [113, 114, 123, 126, 162, 176, 191, 218, 218, 234, 239, 251, 253, 259, 277, 284, 284, 289, 298, 325, 326, 332, 334, 336, 351, 369, 405, 407, 423, 444, 506, 508, 538, 538, 540, 544, 564, 568, 573, 585, 625, 636, 644, 645, 645, 652, 660, 662, 695, 697, 700, 711, 714, 725], "L": [119, 119, 120, 120, 166, 166, 205, 205, 227, 227, 244, 244, 258, 258, 268, 268, 298, 298, 311, 311, 327, 327, 340, 340, 356, 356, 406, 406, 434, 434, 508, 508, 534, 534, 546, 546, 568, 568, 579, 579, 624, 624, 635, 635, 656, 656, 670, 670, 695, 695, 705, 705, 717, 717]}, "dispersion_cm-1": {"(ζ, 0, 0)": {"ζ = 0": [0, 0, 0, 87, 87, 137, 200, 201, 229, 230, 250, 256, 257, 258, 269, 298, 299, 307, 321, 325, 349, 364, 364, 380, 393, 402, 403, 412, 413, 413, 508, 514, 514, 528, 530, 530, 535, 566, 575, 609, 610, 610, 616, 630, 637, 643, 669, 688, 688, 699, 699, 699, 732, 732], "ζ = 1/4*": [65, 81, 106, 122, 145, 148, 191, 192, 233, 237, 245, 245, 249, 258, 269, 287, 287, 298, 303, 322, 343, 349, 359, 363, 368, 380, 401, 412, 417, 437, 506, 516, 530, 532, 533, 543, 554, 566, 570, 599, 619, 627, 627, 637, 644, 647, 661, 688, 692, 692, 699, 702, 718, 731], "ζ = 1/2": [113, 114, 123, 126, 162, 176, 191, 218, 218, 234, 239, 251, 253, 259, 277, 284, 284, 289, 298, 325, 326, 332, 334, 336, 351, 369, 405, 407, 423, 444, 506, 508, 538, 538, 540, 544, 564, 568, 573, 585, 625, 636, 644, 645, 645, 652, 660, 662, 695, 697, 700, 711, 714, 725]}, "(ζ, ζ, 0)": {"ζ = 0": [0, 0, 0, 87, 87, 137, 200, 201, 229, 230, 250, 256, 257, 258, 269, 298, 299, 307, 321, 325, 349, 364, 364, 380, 393, 402, 403, 412, 413, 413, 508, 514, 514, 528, 530, 530, 535, 566, 575, 609, 610, 610, 616, 630, 637, 643, 669, 688, 688, 699, 699, 699, 732, 732], "ζ = 1/3*": [130, 130, 154, 157, 167, 167, 187, 187, 229, 229, 240, 247, 254, 254, 254, 271, 275, 275, 315, 315, 340, 340, 358, 360, 360, 361, 385, 385, 425, 441, 500, 504, 533, 533, 550, 550, 558, 565, 584, 584, 634, 634, 640, 647, 648, 650, 659, 659, 696, 696, 709, 709, 713, 723], "ζ = 1/2": [113, 114, 123, 126, 162, 176, 191, 218, 218, 234, 239, 251, 253, 259, 277, 284, 284, 289, 298, 325, 326, 332, 334, 336, 351, 369, 405, 407, 423, 444, 506, 508, 538, 538, 540, 544, 564, 568, 573, 585, 625, 636, 644, 645, 645, 652, 660, 662, 695, 697, 700, 711, 714, 725]}, "(0, 0, ζ)": {"ζ = 0": [0, 0, 0, 87, 87, 137, 201, 202, 229, 229, 256, 256, 258, 258, 289, 298, 299, 321, 325, 348, 349, 350, 364, 364, 393, 402, 402, 412, 413, 413, 508, 508, 514, 514, 530, 530, 534, 535, 566, 582, 610, 610, 616, 617, 630, 637, 688, 688, 699, 699, 699, 699, 718, 732], "ζ = 1/4*": [31, 31, 52, 79, 79, 126, 199, 201, 235, 235, 254, 254, 262, 262, 290, 290, 293, 316, 330, 347, 352, 352, 363, 363, 396, 404, 404, 410, 412, 412, 509, 509, 513, 513, 531, 531, 534, 535, 569, 580, 611, 611, 615, 615, 631, 637, 690, 690, 697, 697, 699, 699, 723, 733], "ζ = 1/2": [58, 58, 58, 58, 96, 96, 199, 199, 246, 246, 246, 246, 274, 274, 274, 274, 304, 304, 339, 339, 358, 358, 359, 359, 404, 404, 408, 408, 408, 408, 510, 510, 511, 511, 533, 533, 534, 534, 574, 574, 613, 613, 613, 613, 634, 634, 694, 694, 694, 694, 699, 699, 731, 731]}}, "density_of_states": {"bin_width_cm-1": 40, "percent_of_modes": [0, 1, 4, 3, 6, 5, 10, 7, 8, 5, 6, 1, 4, 8, 7, 7, 7, 10, 2]}, "mean_frequency_cm-1": 426, "mean_frequency_by_element_cm-1": {"Mg": 259, "Mn": 359, "Te": 255, "O": 493}, "debye_temperature_of_the_mean_frequency_K": 817, "widest_gap_cm-1": 54, "branch_groups": [{"branches": 30, "range_cm-1": [0, 446], "kinetic_energy_percent": {"O": 48, "Mg": 20, "Te": 17, "Mn": 15}}, {"branches": 24, "range_cm-1": [500, 733], "kinetic_energy_percent": {"O": 89}}], "zero_point_energy_meV_per_atom": 79.2, "vibrational_free_energy_meV_per_atom": {"50 K": 79, "100 K": 78, "200 K": 73, "298 K": 61, "600 K": -9, "1000 K": -156}, "vibrational_entropy_J_per_K_mol_atoms": {"50 K": 0.5, "100 K": 2.6, "200 K": 8.7, "298 K": 14.7, "600 K": 29.0, "1000 K": 40.9}, "isochoric_heat_capacity_J_per_K_mol_atoms": {"50 K": 1.4, "100 K": 5.2, "200 K": 12.8, "298 K": 17.4, "600 K": 22.6, "1000 K": 24.0}, "isochoric_specific_heat_at_298_K_J_per_g_K": 0.519, "mean_on_site_force_constant_N_per_m": {"Mg": 102, "Mn": 516, "Te": 748, "O": 257}, "rms_displacement_along_one_axis_at_298_K_Å": {"Mg": 0.079, "Mn": 0.057, "Te": 0.054, "O": 0.071}, "rms_displacement_along_one_axis_at_0_K_Å": {"Mg": 0.054, "Mn": 0.034, "Te": 0.028, "O": 0.051}, "rms_displacement_by_axis_at_298_K_Å": {"Mg": {"c": 0.077, "perpendicular to c": 0.08}, "Mn": {"c": 0.065, "perpendicular to c": 0.053}, "Te": {"c": 0.062, "perpendicular to c": 0.05}, "O": {"c": 0.074, "perpendicular to c": 0.07}}}, "ground_state": {"method": "r²SCAN+U", "program": "dft", "energy_above_hull_meV_per_atom": 0, "magnetic_order": "antiferromagnetic"}, "notes_on_the_results": {"notes": ["The optical frequencies at Γ are without the shift of the longitudinal modes, which takes none above the highest.", "The zone's boundary is listed only where a wave doubles the cell. The softest mode there has 44% of its kinetic energy on Te, 31% on O and 19% on Mn, and moves the atoms mostly perpendicular to c.", "The forces are those of its calculated antiferromagnetic order at 0 K."]}, "run_times": {"this_property": ["r²SCAN+U single point, 134 runs (spin-polarised): from 19 s (36 atoms, 48 k-points) to 74 s (72 atoms, 24 k-points) on 16 vCPUs, summing to 84 min.", "PBEsol+U single point (36 atoms, 24 k-points, spin-polarised): 19 s on 4 vCPUs (AMD EPYC).", "PBEsol+U single point (36 atoms, 96 k-points, spin-polarised): 17 s on 16 vCPUs (AMD EPYC).", "PBEsol+U relaxation (36 atoms, 24 k-points, spin-polarised, 6 steps): 13 s on 16 vCPUs (AMD EPYC).", "PBEsol+U single point with band energies, 3 runs (36 atoms, 96 k-points, spin-polarised): from 22 s (bands at 10 k-points) to 40 s (bands at 71 k-points) on 16 vCPUs (AMD EPYC), summing to 97 s.", "PBEsol+U DFPT permittivity and Born charges with their ground state (36 atoms, 54 k-points, further k-points of its own for the field's response, spin-polarised): 83 s on 16 vCPUs (AMD EPYC).", "phonopy, phonon spectrum and thermal properties from given force constants (18 atoms): 9 s on 4 vCPUs (AMD EPYC).", "phonopy, phonon density of states from given force constants (18 atoms): 5 s on 4 vCPUs (AMD EPYC).", "phonopy, phonon dispersion from given force constants (18 atoms): 2 s on 4 vCPUs (AMD EPYC).", "Together these used 23 vCPU-hours."]}}